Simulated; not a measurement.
{"step": "Mo(CH3NCH2)(N(CH3)2)* → Mo(N(CH3)2)* + CH3NCH2*", "covered_by": "Si*, 20 in the cell, or 14.8 a nm²", "face": "Mo₃Si(110)", "about": "Part of a network of reactions for the thermal atomic layer deposition of Mo3Si on itself. The slab was cut from the crystal at rev-vdW-DF2's lattice (a = 4.891 Å), and is 6.7 Å thick, with its lowest 44% of atoms held and Si outermost. In rev-vdW-DF2 it had the lowest surface energy of 15 endings of 5 low-index faces that aren't polar, each in its smallest cell, at chemical potentials midway between those of the film's equilibria with its two neighbouring solids. In rev-vdW-DF2's tests of this slab with Cl, CO and an adatom, a finer k-mesh than the energies' moved an energy of adsorption by up to 0.008 eV (0.5%), a wider cell (where the site was the same) by 0.005 eV (0.3%), and more held layers by 0.05 eV (3.1%), where the percentages are of those energies' mean size.", "method": "Plane-wave PAW DFT in our DFT code. rev-vdW-DF2 made the structures and vibrations, from starts that learned potentials proposed, and r²SCAN+rVV10, optB88-vdW and RPBE are single points on those structures. optB88-vdW is close kin to rev-vdW-DF2, so their agreement shows little. RPBE has no dispersion, so it binds large fragments too weakly, to the slab and to each other. A star marks what is adsorbed. Energies are electronic, with no zero-point energy unless they say so. PET-MAD ran with D3 dispersion. The slab is Mo48Si24, with its lowest 32 atoms held, in a cell of 1.35 nm² by 25 Å, with a dipole correction. Its k-mesh is 2×2 shifted for structures and 3×3 shifted for energies, which are extrapolated from a Gaussian smearing of 0.2 eV. Each energy had a search for lower electronic states. rev-vdW-DF2's also tested for a magnet, and the other methods have spin only where it found one. In a bond or a structure the slab's atoms are marked (s) and the layer's (l), and z is from the slab's highest atom under the layer alone. Atoms count as bonded within 1.22 times the sum of their covalent radii plus 0.1 Å, and hollows of different stacking aren't told apart. Wavenumbers are with the slab held still, so by the reduced mass the stretch of a bond to one of its atoms is too low, by up to about half where that atom is much the lighter. The layer is held still too, so the stretch of a heavy atom's bond to one of its light atoms can be several times too low. The layer serves as the surface. Its atoms stay near their places in the lowest arrangement found in which all touch the slab, and none of the slab's moves by over about 1.8 Å. Each energy is taken against that layer alone. Whatever the equation names is added to the whole layer. Whether such a layer would form, or last at a process's temperature, isn't tested here. Each reactant and product is at its lowest found, in a cell of its own with the whole layer.", "the_layer_alone_in_rev-vdW-DF2": {"copies_by_their_bonds": {"Si to 3 Mo and 2 Si": 8, "Si to 2 Mo and 1 Si": 4, "Si to 1 Mo and 1 Si": 4, "Si to 2 Mo and 2 Si": 2, "Si to 1 Mo": 2}, "contacts_of_bonding_length_between_copies": {"Si–Si": 27}}, "search": "The learned potential PET-MAD began 18 scans and 40 guesses with the bonds half made, and refined the lowest. DFT tried 2 of its lowest paths, and a lower one may exist. Moves between sites are taken to be faster than the step.", "known_errors": ["Against 15 barriers of small molecules on Ru, Rh, Ir and NiAl, derived from measurements (three are those of functionals that match molecular beams, one of them RPBE), the mean absolute error was 0.41 eV (46% of the mean size) in rev-vdW-DF2, 0.50 (55%) in r²SCAN+rVV10, 0.35 (39%) in optB88-vdW and 0.16 (18%) in RPBE. On average rev-vdW-DF2 put the 7 from the gas 0.56 eV (77%) too low, the 5 splittings on the surface 0.29 eV (31%) too low and the 3 recombinations 0.28 eV (22%) too high. In rev-vdW-DF2, 29 differences between them of over 0.2 eV (0.87 on average) were 58% off, and 86% had the right sign. So rev-vdW-DF2 missed our pass mark (0.2 eV and 25%, with differences under 50% off and 85% right in sign). RPBE met it. Trends between faces are barely tested. No measured case had a halogen, a precursor or a large ligand, or was on Mo or a silicide.", "In all 26 whole reactions that were checked against tabulated enthalpies (of metal halides, carbonyls and RuO₄), all four methods put the way from the gaseous precursor to the film too far uphill, by a mean 1.6 to 1.9 eV a molecule (47% to 57% of the mean size). Their spread doesn't show this error, and how it's shared among the steps is unknown.", "That check is of clean faces. Among spectators only two values were checked, water's binding among O on Ru and CO's barrier to burning among O on Rh (with 0.44 of a layer, against the measured 0.5), and the mean absolute error was 0.18 eV (20% of the mean size) in rev-vdW-DF2, 0.33 (37%) in r²SCAN+rVV10, 0.18 (21%) in optB88-vdW and 0.27 (30%) in RPBE. These are too few for a pass.", "A lower arrangement may exist. A fragment that is no step's reactant has seldom had such a start.", "Of 161 random states and tops on covered faces, a search twice as long from another seed found one lower by over 0.1 eV for 29 (18%), by 1.12 eV at most, and only a higher one for 25. It found one for 1 of the 2 that had none.", "In 14 random cases with no spin in the narrower cells, VASP's r²SCAN+rVV10 gave the saddles' heights over their two ends within 0.008 eV of this program's on average (1.0% of their mean size), and 0.04 eV at worst."], "outcome": "The top is a saddle that was converged on DFT's forces, with a negative curvature along its mode. DFT relaxations from its two sides gave the structures before and after it. Those could stop at 0.05 eV/Å, so either may be a shelf and no true minimum.", "top_above_the_reactants_eV": {"covered": {"rev-vdW-DF2": 0.54, "r²SCAN+rVV10": 0.62, "optB88-vdW": 0.63, "RPBE": 0.41, "range": "0.22 eV, 40% of their mean size (0.09 eV without RPBE)"}, "clean": {"rev-vdW-DF2": 1.2, "r²SCAN+rVV10": 1.23, "optB88-vdW": 1.17, "RPBE": 0.97}}, "top_above_the_products_eV": {"covered": {"rev-vdW-DF2": 1.32, "r²SCAN+rVV10": 1.36, "optB88-vdW": 1.64, "RPBE": 1.36, "range": "0.32 eV, 23% of their mean size (0.32 eV without RPBE)"}, "clean": {"rev-vdW-DF2": 0.65, "r²SCAN+rVV10": 0.6, "optB88-vdW": 0.61, "RPBE": 0.41}}, "reaction_energy_eV": {"covered": {"rev-vdW-DF2": -0.79, "r²SCAN+rVV10": -0.74, "optB88-vdW": -1.01, "RPBE": -0.94, "range": "0.27 eV, 31% of their mean size (0.27 eV without RPBE)", "signs": "agree"}, "clean": {"rev-vdW-DF2": 0.55, "r²SCAN+rVV10": 0.63, "optB88-vdW": 0.56, "RPBE": 0.55}}, "rise_of_the_top_from_the_clean_face_eV": {"rev-vdW-DF2": -0.2, "r²SCAN+rVV10": -0.37, "optB88-vdW": -0.14, "RPBE": -0.22, "range": "0.23 eV, 99% of their mean size (0.23 eV without RPBE)", "signs": "agree"}, "rates": {"about": "By transition-state theory, at kT/h over the highest in free energy of the top and the two sides, with no tunnelling, diffusion or count of equivalent paths. Where two fragments meet, a constant is per site, and is to be multiplied by both coverages. The adsorbate's atoms vibrate harmonically on a rigid slab, with imaginary modes and those under 50 cm⁻¹ raised to that, which understates the entropy of what is loosely bound. They leave out the layer's own vibrations and the entropy of its arrangements.", "°C": [200, 300, 400], "forward": {"rev-vdW-DF2_zero_point_change_to_the_top_eV": -0.04, "rev-vdW-DF2_prefactor_over_the_top_at_300_°C_per_s": "1.1e+13", "log10_rate_constant_per_s": {"rev-vdW-DF2": [7.7, 8.7, 9.3], "r²SCAN+rVV10": [6.8, 7.9, 8.7], "optB88-vdW": [6.7, 7.8, 8.6], "RPBE": [9.0, 9.7, 10.2], "range": [2.3, 1.9, 1.6], "range_without_RPBE": [1.0, 0.9, 0.7]}}, "backward": {"rev-vdW-DF2_zero_point_change_to_the_top_eV": -0.03, "rev-vdW-DF2_prefactor_over_the_top_at_300_°C_per_s": "2.7e+12", "log10_rate_constant_per_s": {"rev-vdW-DF2": [-1.3, 1.1, 2.8], "r²SCAN+rVV10": [-1.7, 0.8, 2.5], "optB88-vdW": [-4.7, -1.7, 0.4], "RPBE": [-1.7, 0.8, 2.5], "range": [3.4, 2.8, 2.4], "range_without_RPBE": [3.4, 2.8, 2.4]}}}, "in_rev-vdW-DF2": {"apart": {"Mo(CH3NCH2)(N(CH3)2)*": "Mo to 1 Mo and 6 Si; C to 1 Si; N to 1 Si", "Mo(N(CH3)2)*": "Mo to 1 Mo and 6 Si", "CH3NCH2*": "C to 1 Si; N to 1 Si"}, "along_the_path": {"before": {"eV_against_the_top_on_the_structures_mesh": -0.33, "parting_Mo1–N5_Å": 2.39, "bonded": "Mo to 1 Mo and 6 Si; C to 1 Si; N to 1 Si"}, "top": {"eV_against_the_top_on_the_structures_mesh": 0.0, "parting_Mo1–N5_Å": 3.62, "bonded": "Mo to 1 Mo and 6 Si; C to 1 Si; N to 1 Si"}, "after": {"eV_against_the_top_on_the_structures_mesh": -0.19, "parting_Mo1–N5_Å": 3.93, "bonded": "Mo to 1 Mo and 6 Si; C to 1 Si; N to 2 Si"}}, "at_the_top": {"bonds_to_the_slab_Å": {"Mo1–Si(l)": [2.39, 2.5, 2.53, 2.58, 2.69], "Mo1–Si(s)": [2.64], "Mo1–Mo(s)": [3.34], "C2–Si(l)": [1.94], "N5–Si(l)": [1.81]}, "own_bonds_Å": {"C2–N5": 1.45, "N5–C6": 1.45, "Mo1–N14": 1.97, "C10–N14": 1.46, "N14–C15": 1.45}, "bader_charge_e": -1.05, "bader_charges_e": {"Mo1": 0.56, "C2": -0.28, "N5": -1.37, "C6": 0.34, "C10": 0.32, "N14": -1.05, "C15": 0.33}, "work_function_eV": {"the_layer_alone": 4.7, "with_it": 3.98}, "wavenumbers_cm-1": "13 57 66 75 144 157 160 160 184 199 207 223 238 248 314 318 330 435 539 605 693 927 932 1019 1043 1069 1092 1094 1129 1130 1140 1202 1218 1377 1382 1398 1401 1410 1419 1423 1425 1438 1444 2856 2868 2877 2889 2897 2914 2924 2941 2987 2994 3000", "structure_Å": "Mo1 0.00 0.00 2.27; C2 3.38 -1.99 3.14; H3 3.35 -1.06 3.75; H4 4.25 -2.58 3.46; N5 2.14 -2.74 3.26; C6 1.76 -3.07 4.62; H7 0.83 -3.67 4.63; H8 1.60 -2.16 5.23; H9 2.56 -3.67 5.10; C10 -0.44 0.14 5.20; H11 -1.21 -0.57 4.86; H12 0.11 -0.33 6.04; H13 -0.94 1.05 5.59; N14 0.48 0.48 4.11; C15 1.55 1.35 4.56; H16 1.15 2.31 4.93; H17 2.11 0.88 5.40; H18 2.25 1.56 3.75; Mo(s) -1.70 -0.17 -0.60; Si(s) 0.61 -1.05 -0.08; Si(l) 2.12 0.61 0.93; Si(l) -1.76 -1.65 1.62; Si(l) 0.98 -2.48 1.91; Si(l) -2.41 0.68 1.92; Si(l) -0.50 1.73 0.69; Si(l) 3.52 -1.46 1.28"}}, "doubts": ["Some of these results are doubtful; see the notes after them."], "notes_on_the_results": {"doubts": ["Mo(CH3NCH2)(N(CH3)2)* moves an atom of the slab or the layer by 1.28 Å, so it doesn't simply lie on the face as that was cut.", "CH3NCH2* moves distant atoms of the slab or the layer by up to 0.59 Å, so its energy may include a change of the face itself.", "On a rigid slab the saddle has no imaginary mode, so its lowest one is left out of the rates."]}, "run_times": ["a search for a fragment's layers with the learned potential PET-MAD (104 atoms): 2,033 s on 16 vCPUs (AMD EPYC).", "anneals by molecular dynamics, and relaxations with a learned potential, and not DFT (92 atoms): 119 s on one shared H100.", "relaxations with a learned potential, and not DFT (92 atoms): 2 s on one shared H100.", "rev-vdW-DF2 relaxation of a slab in our DFT code, 5 runs (92 atoms): 65 to 107 s each on 16 vCPUs (AMD EPYC, Intel Xeon).", "rev-vdW-DF2 single point on a slab in our DFT code, with a search for lower electronic states, 4 runs (92 to 110 atoms): 17 to 958 s each on 16 vCPUs (AMD EPYC, Intel Xeon).", "a search for a fragment's poses with the learned potential PET-MAD (110 atoms): 1,440 s on 16 vCPUs (Intel Xeon).", "a search for a step's saddles with the learned potential PET-MAD (110 atoms): 2,725 s on 16 vCPUs (AMD EPYC).", "rev-vdW-DF2 search for a saddle and its ends in our DFT code, with the learned potential PET-MAD choosing the steps (110 atoms): 2,013 s on 16 vCPUs (AMD EPYC).", "r²SCAN+rVV10 single point on a slab in our DFT code, with a search for lower electronic states, 2 runs (92 to 110 atoms): 210 to 269 s each on 16 vCPUs (Intel Xeon).", "optB88-vdW single point on a slab in our DFT code, with a search for lower electronic states, 2 runs (92 to 110 atoms): 67 to 125 s each on 16 vCPUs (AMD EPYC, Intel Xeon).", "RPBE single point on a slab in our DFT code, with a search for lower electronic states, 2 runs (92 to 110 atoms): 62 to 129 s each on 16 vCPUs (AMD EPYC, Intel Xeon).", "rev-vdW-DF2 force constants of an adsorbate by finite differences in our DFT code, 3 runs (110 atoms): 613 to 996 s each on 16 vCPUs (AMD EPYC, Intel Xeon)."]}